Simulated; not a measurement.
{"formula": "Ba4Zr3O10", "space_group": "I4/mmm", "property": "Seebeck coefficient against doping and temperature", "of": {"carriers": "electrons"}, "method": {"name": "Boltzmann equation at a constant relaxation time, on r²SCAN's bands with spin–orbit coupling", "program": "The DFT code and BoltzTraP2 26.3.1", "known_error": "In our only tests with gaps over 1 eV in r²SCAN, on three oxides and TiCoSb, whose gaps reach 2.2 eV, it fell short of all 14 measured coefficients, typically by a third. Our checks add no k-points between the lines that a note describes, so a value can occasionally be off by several times what they show, above all where many bands cross near an edge, as in a supercell."}, "notes": ["Each mass is that of one parabolic band with as many electrons and the same conductivity or Seebeck coefficient.", "While one sign of carrier conducts, the coefficient depends on how the relaxation time changes with energy, and not on its length. The second set of values has scattering in proportion to the density of states, which in doped crystals missed measurements by more, nearly always falling short, and sometimes had the wrong sign.", "Doping only moves the Fermi level in the static crystal's bands, which is crude at 10²¹ per cm³. Phonon drag and polarons are left out, and whether the crystal can be so doped or so heated isn't calculated.", "The remaining notes are on the crystal's structure and ground state.", "The gap in r²SCAN is typically 20 to 30% too narrow, by our tests."], "caution": "Some of these results are doubtful; see the notes after them.", "values": {"net_doping_per_cm3": [1e+18, 1e+19, 1e+20, 1e+21], "seebeck_coefficient_microvolt_per_K": {"300 K": [-480, -284, -110, -45], "600 K": [-562, -365, -176, -78], "900 K": [-622, -424, -234, -109]}, "seebeck_coefficient_with_scattering_by_density_of_states_microvolt_per_K": {"300 K": [-447, -249, -81, 1], "600 K": [-519, -322, -133, 0], "900 K": [-562, -364, -169, -20]}, "seebeck_coefficient_by_axis_microvolt_per_K": {"a": {"300 K": [-480, -284, -110, -38], "600 K": [-561, -364, -174, -71], "900 K": [-617, -420, -229, -104]}, "c": {"300 K": [null, null, null, null], "600 K": [null, null, null, -151], "900 K": [-852, -653, -447, -166]}}, "conductivity_over_relaxation_time_1e18_per_ohm_m_s": {"300 K": [0.049, 0.5, 4.9, 34], "600 K": [0.048, 0.48, 4.6, 34], "900 K": [0.044, 0.44, 4.2, 33]}, "conductivity_over_relaxation_time_by_axis_1e18_per_ohm_m_s": {"a": {"300 K": [0.074, 0.74, 7.4, 46], "600 K": [0.071, 0.71, 6.9, 46], "900 K": [0.064, 0.64, 6.2, 45]}, "c": {"300 K": [null, null, null, null], "600 K": [null, null, null, 9.0], "900 K": [0.0025, 0.026, 0.31, 8.7]}}, "fermi_level_above_the_conduction_band_bottom_eV": {"300 K": [-0.08, -0.02, 0.08, 0.34], "600 K": [-0.22, -0.1, 0.05, 0.33], "900 K": [-0.37, -0.19, 0.0, 0.3]}, "conductivity_mass_in_electron_masses": {"300 K": [0.57, 0.57, 0.57, 0.84], "600 K": [0.59, 0.59, 0.61, 0.84], "900 K": [0.64, 0.65, 0.67, 0.86]}, "seebeck_mass_in_electron_masses": {"300 K": [0.9, 0.89, 0.87, 1.5], "600 K": [0.85, 0.85, 0.84, 1.4], "900 K": [0.9, 0.9, 0.92, 1.3]}, "highest_power_factor_over_relaxation_time_1e10_W_per_m_K2_s": {"300 K": 6.7, "600 K": 20, "900 K": 39}, "doping_at_that_power_factor_per_cm3": {"300 K": 1e+21, "600 K": 1e+21, "900 K": 1e+21}, "seebeck_coefficient_at_that_power_factor_microvolt_per_K": {"300 K": -45, "600 K": -78, "900 K": -109}, "with_a_coefficient_of_at_least_100_microvolt_per_K": {"highest_power_factor_over_relaxation_time_1e10_W_per_m_K2_s": {"300 K": 6.2, "600 K": 15}, "doping_at_that_power_factor_per_cm3": {"300 K": 7e+19, "600 K": 1e+20}, "seebeck_coefficient_at_that_power_factor_microvolt_per_K": {"300 K": -135, "600 K": -151}}, "gap_of_these_bands_eV": 3.72}, "structure": {"cell": {"a": 4.204, "c": 30.258}, "sites": [["Ba", "4e", 0, 0, 0.2963], ["Ba", "4e", 0, 0, 0.4311], ["Zr", "2a", 0, 0, 0], ["Zr", "4e", 0, 0, 0.1399], ["O", "4c", 0, 0.5, 0], ["O", "4e", 0, 0, 0.0695], ["O", "4e", 0, 0, 0.2089], ["O", "8g", 0, 0.5, 0.139]], "relaxed_in": "r²SCAN", "starting_structure": "a calculated one from the Alexandria database"}, "ground_state": {"method": "r²SCAN", "program": "dft", "energy_above_hull_meV_per_atom": 0, "magnetic_order": "none"}, "notes_on_the_results": {"notes": ["The bands have a gap of 3.72 eV, against a gap of 3.72 eV without spin–orbit coupling.", "The sums count the calculated bands' states within 1.2 eV of the band edges, with BoltzTraP2's limit on the Fermi function's argument (fd._FD_XMAX) set to 60. For the second set, our script finds the mean squared velocity at each energy in bins of 0.005 meV, on up to eight randomly shifted k-meshes.", "BoltzTraP2 interpolated the bands from 201 k-points that symmetry leaves distinct, and misses further points near the edges by about 2 meV. The crystal's lattice planes lie up to 15.1 Å apart, so each k-point near a band edge was put on a line of 12 across the zone, at right angles to those planes. As a check, the sums were repeated with lines of half as many, and with a Fourier series that is smoother from one line to the next, each time with other random shifts. That changes the given tables of Seebeck coefficients and conductivities by 5% or less, with a coefficient's size taken as at least 86 μV/K and at most 500. Any that it changes by over 5%, or doesn't give, is null, as is an axis's coefficient wherever its conductivity is. So is any mass or power factor that rests on one, or itself changes by over 10%, or whose best doping isn't settled.", "The values without an axis are for grains of all orientations side by side. It can conduct under 5% as well along c as it does at best, so the coefficient there is of little use.", "The highest power factor is sought among the dopings of 10¹⁷ to 10²¹ per cm³ that give the coefficient the carriers' own sign, and leave the Fermi level within 0.5 eV of the gap. At 300, 600 and 900 K it is still rising at one of those limits. At 300 and 600 K its coefficient is under 100 μV/K in size, so the carriers' own conduction of heat would leave a poor thermoelectric."]}, "run_times": {"this_property": ["r²SCAN+SOC single point with band energies, 3 runs (17 atoms, 49 k-points): from 16 s (bands at 30 k-points) to 2.8 min (bands at 154 k-points) on 16 vCPUs, summing to 3.5 min.", "BoltzTraP2, band interpolation and Boltzmann transport, 3 runs (17 atoms, 24 bands): from 35 s (107 irreducible k-points) to 46 s (201 irreducible k-points) on 4 vCPUs (AMD EPYC), summing to 2.0 min.", "Together these used 64 vCPU-minutes."]}}